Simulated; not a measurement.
{"formula": "Ti3Cu3O", "space_group": "Fd-3m", "property": "surface energy and work function", "of": {"face": "(1 1 1)", "terminations": ["3 Ti, with CuO3 at 0.39 Å beneath it as cut", "3 Cu, with 3 Ti at 0.13 Å beneath it as cut"]}, "method": {"name": "r²SCAN on a slab", "program": "dft", "known_error": "In our r²SCAN tests on four faces of Fe and Ni, work functions were 0.25 to 1.0 eV too low, and Fe's mean surface energy matched measurement; other magnets' are untested."}, "notes": ["Those differ slightly, which adds to the error of any difference between the runs, and can by itself fail a check.", "The slab was started in the crystal's magnetic order, and no other was tried at the face.", "The surface stress is rough: in our test on one face of a metal, it went from 0.8 to 1.9 N/m with the mesh and the thickness.", "The cut breaks 27.8 Ti–Cu (2.64 to 2.89 Å), 22.2 Ti–Ti (2.94 to 2.97 Å), 5.6 Cu–Cu (2.42 Å) and 5.6 Ti–O (2.09 Å) bonds per nm², for the two new faces together.", "The slab's two sides differ, so its energy and stress are their means, and any pair of numbers is in the order of the terminations.", "The slab is bare and stoichiometric. A learned potential (PET-OMat) chose its cut and starting positions, from which r²SCAN relaxed it, with its middle held. A reconstruction may have been missed, and no other thickness was tried.", "The remaining notes are on the crystal's structure and ground state.", "r²SCAN binds monovalent Cu in oxides too weakly against divalent Cu and the metal, by about 0.1 eV for each Cu atom in our test against measurement. So it makes Cu₂O unstable against CuO and Cu, though the real one is stable."], "caution": "The crystal's structure or ground state is in some doubt; see the notes after the results.", "values": {"mean_surface_energy_J_per_m2": 1.89, "work_function_eV": [3.47, 4.18], "mean_tensile_surface_stress_averaged_over_directions_N_per_m": 1.8, "outer_atoms_move_out_from_slab_middle_A": [{"Ti": -0.19}, {"Cu": -0.04}]}, "structure": {"origin_choice": 2, "cell": {"a": 11.167}, "sites": [["Ti", "48f", 0.4389, 0.125, 0.125], ["Cu", "16c", 0, 0, 0], ["Cu", "32e", 0.2087, 0.2087, 0.2087], ["O", "16d", 0.5, 0.5, 0.5]], "relaxed_in": "r²SCAN", "starting_structure": "a measured one from the Crystallography Open Database", "slab": {"atoms": 56, "thickness_A": 12.9, "surface_cell": {"a": 7.9, "b": 7.9, "gamma": 120.0}}}, "ground_state": {"method": "r²SCAN", "program": "dft", "energy_above_hull_meV_per_atom": 5, "magnetic_order": "ferromagnetic"}, "notes_on_the_results": {"notes": ["The remaining notes are on the crystal's structure and ground state.", "DFT often gives a metal weak moments that the real one lacks, so this one's may not be real."]}, "run_times": {"this_property": ["The learned potential PET-OMat, first guess at the structure, which DFT may not use (28 atoms): 7 s on 4 vCPUs (Intel Xeon).", "The learned potential PET-OMat, screening and relaxations of candidate slabs, 3 runs (at most 96 atoms): from 43 s to 49 s (both of those: 1 face) on 16 vCPUs (Intel Xeon), summing to 2.4 min.", "r²SCAN relaxation in a fixed cell, 2 runs (spin-polarised, cell with vacuum): 1.9 min (56 atoms, 25 k-points, 5 steps) and 7.5 min (84 atoms, 20 k-points, 6 steps) on 16 vCPUs (AMD EPYC).", "r²SCAN single point, 7 runs (spin-polarised): from 2.4 min (28 atoms, 539 k-points) to 6.5 min (84 atoms, 35 k-points, cell with vacuum) on 16 vCPUs (AMD EPYC), summing to 29 min.", "r²SCAN relaxation in a fixed cell, with its SCF unconverged (56 atoms, 25 k-points, spin-polarised, cell with vacuum): 39 min on 16 vCPUs (AMD EPYC).", "r²SCAN relaxation in a fixed cell, unfinished (56 atoms, 25 k-points, spin-polarised, cell with vacuum): 5.0 h on 32 vCPUs (AMD EPYC).", "r²SCAN relaxation in a fixed cell, 3 runs (spin-polarised, cell with vacuum): from 44 min (56 atoms, 25 k-points, 5 steps) to 5.1 h (84 atoms, 20 k-points, 6 steps) on 16 vCPUs (AMD EPYC), summing to 6.9 h.", "r²SCAN single point (84 atoms, 35 k-points, spin-polarised, cell with vacuum): 10 min on 16 vCPUs (AMD EPYC).", "Together these used 294 vCPU-hours.", "These runs were for 6 cuts of its faces together."]}}